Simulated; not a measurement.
{"formula": "La2MgIr2Al", "space_group": "Ibam", "property": "orbital make-up of the electronic states", "method": {"name": "r²SCAN, with Löwdin's projections of the states", "program": "our DFT code", "known_error": "In our tests on 61 crystals, our DFT code and VASP agreed within 0.05 eV on a centre and 1 point on a share nine times in ten, but another choice of orbitals often changes a share by 10 to 60% of itself, and typically moves a centre by 0.1 eV, or by 0.3 for an early metal's d and 0.7 for a metal's p."}, "notes": ["Our DFT code projects the states on free atoms' orbitals, made orthogonal by Löwdin's method, and our own script averages over energy, so counts and shares are approximate.", "A shell's centre is the mean energy of the middle 80% of its filled states, over all its element's atoms, and its marks are the means around their 10% and 90% points. Its count includes its share of the bonds, so a formally empty shell has one too.", "Energies are from the Fermi level, and states are counted down to −12 eV, or −17 for La 5d and Al 3p. A shell may have gaps between its marks, so its centre is a mean and needn't be a level. Weight in a distant band can pull a mark far out, and the centre too.", "Densities of states are of both spins, and are converged to about 5%, except beside narrow peaks and in dips. Those at the Fermi level are averaged over about 0.1 eV, so beside a steep edge they take in its tail.", "The rest of the states lies in shells that aren't named, such as most elements' outer s, or in no orbital, as between the atoms. Most metals' empty p shells aren't projected on, so their neighbours' counts and shares take in part of that weight.", "The d shell of La is wide enough to take in part of the neighbours' states, so its weight in the filled states and at the Fermi level can be too high.", "The f shell of La is empty in the free atom, so its count is mixed in from other states, and its weight in the filled states and at the Fermi level depends much on the projection.", "These states are calculated without spin–orbit coupling, which would split Ir 5d."], "structure": {"cell": {"a": 5.847, "b": 15.353, "c": 5.891}, "sites": [["La", "8j", 0.2443, 0.1685, 0], ["Mg", "4a", 0, 0, 0.25], ["Ir", "8j", 0.2286, 0.3892, 0], ["Al", "4b", 0.5, 0, 0.25]], "relaxed_in": "r²SCAN", "starting_structure": "a calculated one from the Alexandria database"}, "values": {"filled_shells": {"La 5d": {"electrons_per_atom": 2.2, "centre_eV": -2.37, "lower_mark_eV": -4.7, "upper_mark_eV": -0.3}, "La 4f": {"electrons_per_atom": 0.2, "centre_eV": -1.88, "lower_mark_eV": -3.5, "upper_mark_eV": -0.3}, "Ir 5d": {"electrons_per_atom": 8.2, "centre_eV": -2.62, "lower_mark_eV": -3.8, "upper_mark_eV": -1.7}, "Al 3p": {"electrons_per_atom": 2.1, "centre_eV": -3.74, "lower_mark_eV": -6.4, "upper_mark_eV": -0.6}}, "states_at_the_fermi_level_per_eV_per_atom": 0.62, "mean_states_per_eV_per_atom_in_ranges_from_the_fermi_level": {"−1.5 to 0 eV": 0.49, "−0.3 to 0 eV": 0.62, "0 to 0.3 eV": 0.61, "0 to 1.5 eV": 0.79}, "shares_at_the_fermi_level_percent": {"La 5d": 42, "Ir 5d": 17, "Al 3p": 11, "La 4f": 5, "the rest": 25}, "states_at_the_fermi_level_per_eV_per_atom_of_its_element": {"La 5d": 0.78, "La 4f": 0.089, "Ir 5d": 0.31, "Al 3p": 0.42}}, "ground_state": {"method": "r²SCAN", "program": "our DFT code", "energy_above_hull_meV_per_atom": 36, "magnetic_order": "none"}, "notes_on_the_results": {"notes": ["Within 1.5 eV of the Fermi level the density of states, per eV and atom and averaged over about 0.1 eV, is highest (1.22) at +1.05 eV. Within 1.5 eV of the Fermi level it is lowest (0.37) at −0.50 eV."]}, "run_times": {"this_property": ["Our DFT code, r²SCAN single point with density of states (12 atoms, 7×7×7 k-mesh, 12×12×12 k-mesh for the density of states): 30 s on 16 vCPUs (AMD EPYC)."]}}